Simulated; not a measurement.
{"formula": "SrO", "space_group": "Fm-3m", "property": "the elastic constants, and the bulk, shear and Young's moduli", "method": {"name": "small strains, starting from the crystal as relaxed in vdW-DF2", "program": "VASP 6.6.1", "run_in": "vdW-DF2", "as_run": ["VASP strained the relaxed crystal, in vdW-DF2."], "in_general": "The cell is strained slightly along each independent direction, its atoms are relaxed, and the elastic constants are read from the stresses, in the ground state's own method and magnetic order. The moduli are Hill's means for a dense polycrystal at 0 K. They say how a perfect crystal gives at first, and nothing of when it yields or breaks. Our DFT code, VASP or ABINIT gives the forces and stresses, and our own scripts fit the constants to them. Outside our DFT code they also relax the atoms, and they correct VASP's stress for its cutoff."}, "notes": ["VASP strained the relaxed crystal, in vdW-DF2."], "structure": {"cell": {"a": 5.267}, "sites": [["Sr", "4a", 0, 0, 0], ["O", "4b", 0.5, 0.5, 0.5]], "relaxed_in": "vdW-DF2", "starting_structure": "a measured one from the Crystallography Open Database"}, "values": {"bulk_modulus_in_GPa": 83, "shear_modulus_in_GPa": 55, "Young's_modulus_in_GPa": 135}, "notes_on_the_results": {"notes": ["Elastic constants in GPa (atoms relaxed under strains of about 1%): C₁₁ = 159, C₁₂ = 44.6, C₄₄ = 53.8.", "A polycrystal, by Hill's mean: bulk modulus 82.8 GPa, shear modulus 55.2 GPa, Young's modulus 135 GPa, Poisson's ratio 0.23."]}, "run_times": {"this_calculation": ["The learned potential PET-OMat, finite-difference Hessian to precondition DFT's relaxation, 2 runs (2 atoms): 1 s each on 4 vCPUs (AMD EPYC).", "VASP, vdW-DF2 relaxation in a fixed cell for the elastic constants, 2 runs (2 atoms, 8×8×8 k-mesh, 1 step): 22 to 24 s each on 16 vCPUs (AMD EPYC).", "Together these used 12 vCPU-minutes."]}}